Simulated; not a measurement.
{"film": "RuAl", "face": "RuAl(100)", "precursor": "RuCl4", "co_reactants": ["AlCl3", "H2"], "about": "A calculated cycle of thermal atomic layer deposition (ALD), in growth on one face of the film itself, so it says nothing of nucleation on another material. Its values are calculated, and use a measurement only where they say so. The precursor and the process may never have been tried, and volatility wasn't calculated. * marks an adsorbed species, (g) a gas and (s) a solid. Formulas show which atoms are joined, and no multiple bonds.", "caveat": "In rev-vdW-DF2's tests of this slab with Cl, CO and an adatom, a finer k-mesh than the energies' moved an energy of adsorption by up to 0.02 eV (0.9%), a wider cell (where the site was the same) by 0.02 eV (0.9%), and more held layers by 0.02 eV (1.2%), where the percentages are of those energies' mean size.", "series": ["Thermal ALD on RuAl(100) with AlCl3 and then H2, in which the metal's precursor changes", "Thermal ALD on RuAl(100) from RuCl4, in which the co-reactant changes", "Thermal ALD from RuCl4 and AlCl3 and then H2, in which the film or its face changes"], "conditions": "RuCl4 at 10 Pa for 2 s, then AlCl3 at 100 Pa for 10 s, then H2 at 100 Pa for 10 s, each followed by 5 s in vacuum. Single RuCl4 units are in equilibrium with larger molecules, which are taken to land as such units with no barrier. Single AlCl3 units are in equilibrium with larger molecules, which are taken to land as such units with no barrier.", "method": {"slab": "The slab was cut from the crystal at rev-vdW-DF2's lattice (a = 2.993 Å), and is 8.8 Å thick, with its lowest 57% of atoms held and Al outermost. In rev-vdW-DF2 it had the lowest surface energy of 8 endings of 5 low-index faces that aren't polar, each in its smallest cell, at chemical potentials midway between those of the film's equilibria with its two neighbouring solids.", "dft": "Plane-wave PAW DFT in our DFT code. Each adsorbed fragment and each step was calculated alone on a slab about 11 to 14 Å wide. Learned potentials proposed poses and paths, and rev-vdW-DF2 gave the structures and the adsorbates' harmonic vibrations. r²SCAN+rVV10, optB88-vdW and RPBE are single points on those. optB88-vdW is close kin to rev-vdW-DF2, so their agreement shows little. RPBE has no dispersion, and can leave a molecule unbound on those structures, which acts as a false barrier to its landing, so its kinetics means little for bulky precursors.", "network": "The steps were listed by rule: the loss of each ligand, the scissions of small fragments, chosen transfers of H and of ligands, and the ways to volatile products. A step outside that list may be faster. A metal complex or silane that any of our cycles doses is taken only in the pose in which it lands, even where a step makes it on the face. Some have a form that is lower by 0.2 to about 2 eV, so such a step can be far too slow. The co-reactant by itself runs on all this cycle's steps, which depend on the precursor's ligands, so its own deposit, and whether growth counts as self-limited, can differ greatly between cycles on one face.", "rates": "Harmonic transition-state theory, on the adsorbates' own modes less a saddle's lowest, with those under 50 cm⁻¹ raised to that, and ideal gases with their full entropy. There's no tunnelling, and equivalent paths count once. Diffusion and a molecule's landing in its adsorbed state are assumed to have no barrier. An atom joins or leaves a solid, with no barrier, as a bare adatom. On a flat face a lone one usually lies well above the solid, so the last ligand may leave more easily at a real step or island. A metal atom can also do so with one of the face's O, as at a kink, and in a further run with one halogen. Either can give etching, which may or may not be real. Where DFT's layers of a compound film's own elements, or of Al or Zn, gather into islands, atoms also pass straight between those and the solids, which can speed etching as well as growth, though a step's values are a lone adatom's. Other atoms first have to leave theirs.", "simulation": "Our own mean-field rate equations, with 15 sites a nm² and nothing fitted to measurements, ran from the clean face for up to 100 cycles. Residues can go on building up for thousands, so even a growth that isn't marked as still changing may later fall, or stop. By-products never return, one with a metal, Si or B but no C or H leaves no faster than its vapour pressure in that functional allows (where it isn't also a reactant, and the calculated solids and 100 Pa of O2 can make it up; RPBE's is often many powers of ten above the others', and can give false etching), and the face keeps its structure. In a cycle, residues stay on top and block the face, and a solid that their chemical potentials favour is only noted. The precursor was also run by itself, on the steps that all its cycles on this face share, and once more with its metal's carbides, nitrides, oxides and phosphides free to grow and one atomic layer of the film within reach. Any carbon of its own can also become graphite, with no barrier, in a third such run, and in no other. In those three its own O, and its N except on a nitride, are crowded as its other fragments are. No other solid has a surface of its own, so the model can miss the growth of an oxide that ends a real window. The cycles ended sooner only where they repeated exactly, or were very slow to integrate. Any others are marked as still changing if their deposit varied by over 5% plus 0.005 atoms a nm² in the last 30, unless they swing. A swing's mean can depend on the time steps. The metal and each calculated compound of the film's two elements can grow, with no barrier to nucleation or to mixing, though a bare metal atom reaches a compound only through its pure solid, and one atomic layer of the earlier film can react in each cycle, or in the whole of a reactant's run by itself. Many windows rest on that depth. Bare foreign adatoms that are under 1e-20 a site name no solid, unless the face also holds islands of them, or bare carbon chains. A gas whose solids weren't calculated is assumed to have another halide's vapour pressure: RuCl3 takes RuI3's. In rev-vdW-DF2 at 300 °C, 37 pairs of one metal's like chlorides, bromides and iodides, of which at least one was under 100 Pa, differed by a mean 0.8 powers of ten (6% of the free energy of vaporisation), and Mo's and Rh's fluorides by up to 4.", "crowding": "A fragment's binding weakens as in DFT's layers of it, or of one with the same two or more atoms other than H, and steeply beyond the densest, which a small cell can make too sharp for a large ligand. Any other, and NH3, is raised by the layer's spreading pressure times its van der Waals footprint, and if it's volatile by at most its binding. Any attraction in DFT's layers is left out, unless single atoms gather into islands. A gas with a calculated vapour pressure counts as volatile above 1e-4 Pa, a sharp switch that can itself start or stop the growth. Only this cycle's own layers lend their curves, so another cycle on this face may crowd the same fragment differently. A molecule that may lie on top of the layer takes almost no room, so one that evaporates slowly can pile up past a layer. A metal complex's saddle is raised as its reactants are, and any other by the mean of its two sides. There are no hydrogen bonds between unlike species, so NH3 and H2O are hindered too much. In 5678 of our rev-vdW-DF2 calculations of a fragment or a saddle in a layer of another, made after this rule was chosen, the mean rise was 0.52 eV, and 0.80 eV by this rule, whose mean error was 0.50 eV (77% of the rises' mean size). 40% of those layers were of O, CO, Cl or F, and 75% on pure metals. A full layer can jam, since a step's products need their whole size in it, which can give a false lack of growth. Growth can be very sensitive to those sizes: making one residue 7% smaller cut one cycle's a hundredfold, and giving fragments that differ only in H their own sizes, in place of one, moved some onsets by over 200 K, in several functionals alike. The model also assumes that H crowds only H, that bare metal atoms crowd only each other, that a co-reactant's own O, N, halogen, Si, B, Al or Zn species crowd only each other (but for O beside a halide or oxide precursor), and that all the rest crowd each other. In DFT's layers those groups do crowd each other. The assumption stands in for a real layer's defects and for reactions on top of it, so the groups' amounts can add up to more than a real face holds. One further run has a single group."}, "checks_against_measurements": ["This model missed our pass mark against published processes (70% of each outcome right, and temperatures within 50 K, better than guessing their median and 75% in order). So did an earlier version, whose cases guided its changes. It ran at its own doses, on flat faces, and is fitted to no case, but wasn't built blind to any. Growth counted, self-limited or not, at any temperature that the paper tried, unless one foreign solid stayed favoured. The figures are rev-vdW-DF2's. Its new cases are too few for a pass. Of 6 processes that grew the metal, it grew it in 3, but all of those are just old cases with one more dose. In 6 that grew an oxide or a nitride, it grew no metal, but nothing else either. For 7 precursors, its temperatures of decomposition were a mean 219 K from the published ones (42% of the absolute temperature; +162 K with its sign), or 120 K (23%; +40 K) if their carbon can become graphite, against 85 K for guessing their median. Many of the published ones are only upper bounds, and one is disputed. On the old cases, which are no test of the changes, it grew the metal in 19 of the 24 that did (RPBE in 4, and rev-vdW-DF2 in 2 if every adsorbate crowds every other), and wrongly in 3 of the 11 that didn't. It was off by 78 K (16%; +58 K) in 18 lowest reported temperatures of growth, against 47 K for guessing, and by 267 K (50%; +255 K) in 8 of decomposition, or 126 K (24%; +37 K) with graphite, against 86 K. Temperatures outside 50 to 650 °C count as those ends, and without graphite 9 of the 15 precursors didn't decompose below 650 °C. Most of the processes that grew the metal burn the ligands of Ru, Rh or Ir, and none confirms the model's growth from a chloride, or of a silicide or an aluminide.", "Against the tabulated enthalpies of 26 whole reactions of 12 precursors (halides, carbonyls and RuO₄), for each molecule of precursor, the mean absolute error was 1.57 eV (47% of the mean size) in rev-vdW-DF2, 1.59 (47%) in r²SCAN+rVV10, 1.94 (57%) in optB88-vdW and 1.76 (52%) in RPBE. Every one was too far uphill in every method, so the methods' spread doesn't show this error. VASP repeated three of them in all but RPBE, and was a further 0.05 to 0.36 eV uphill (2% to 13% of the error). In rev-vdW-DF2, 93 differences between them of over 0.3 eV (5.1 on average) were 15% off, and 95% had the right sign. So rev-vdW-DF2 missed our pass mark (0.5 eV and 15%). For 3 that burn two precursors' ligands, the mean absolute error was 5.53 eV (8.9% of the mean size) in rev-vdW-DF2, 4.46 (7.1%) in r²SCAN+rVV10, 5.67 (9.1%) in optB88-vdW and 4.88 (7.8%) in RPBE. So rev-vdW-DF2 missed our pass mark (the same).", "Against 15 barriers of small molecules on Ru, Rh, Ir and NiAl, derived from measurements (three are those of functionals that match molecular beams, one of them RPBE), the mean absolute error was 0.41 eV (46% of the mean size) in rev-vdW-DF2, 0.50 (55%) in r²SCAN+rVV10, 0.35 (39%) in optB88-vdW and 0.16 (18%) in RPBE. On average rev-vdW-DF2 put the 7 from the gas 0.56 eV (77%) too low, the 5 splittings on the surface 0.29 eV (31%) too low and the 3 recombinations 0.28 eV (22%) too high. In rev-vdW-DF2, 29 differences between them of over 0.2 eV (0.87 on average) were 58% off, and 86% had the right sign. So rev-vdW-DF2 missed our pass mark (0.2 eV and 25%, with differences under 50% off and 85% right in sign). RPBE met it. Trends between faces are barely tested. No measured case had a halogen, a precursor or a large ligand, or was on Mo or a silicide.", "Against 9 binding energies of H, O and small molecules on Ru, Rh and Ir, derived from measurements, the mean absolute error was 0.33 eV (29% of the mean size) in rev-vdW-DF2, 0.49 (43%) in r²SCAN+rVV10, 0.33 (29%) in optB88-vdW and 0.29 (25%) in RPBE. In rev-vdW-DF2, all of them were too strong. RPBE's error is mostly that of NH₃ and two alkanes, which it binds too weakly or not at all. In rev-vdW-DF2, 7 differences between them of over 0.2 eV (0.61 on average) were 25% off, and 100% had the right sign. So rev-vdW-DF2 missed our pass mark (0.2 eV and 25%, with differences under 50% off and 85% right in sign). Trends between faces are barely tested. No measured case had a halogen, a precursor or a large ligand, or was on Mo or a compound."], "this_network": {"fragments": 21, "steps": {"with a saddle": 20, "with no saddle on their lowest proposed path": 2, "with an estimated top": 4, "dropped, since a fragment of theirs falls apart by itself": 1, "left out for want of a value": 1}, "layers": 5, "left_out": ["RuCl* + H* → Ru* + HCl*"]}, "how_steps_are_given": "Each functional's list is the reaction energy and the barrier (electronic, in eV), and log10 of the rate constant per second at 200, 300 and 400 °C. All are for the bare face, and count from reactants that lie apart, so crowding changes them. A rate is the constant times each reactant's coverage, and a landing's is for one site at its dose's pressure. The bonds and the prefactor are rev-vdW-DF2's, and the prefactor goes with the electronic barrier at 300 °C. The lists of fastest steps rank only scissions, chosen transfers and desorption, and not additions or most other reverse steps, which may be faster.", "cycle": {"simulation": "rev-vdW-DF2's at 250 °C", "outcome": "self-limited growth, off the film's composition", "its last cycle's balance for each Ru atom, to two figures, without traces but with side reactions, which an endless supply of gas can make huge": "0.98 RuCl4(g) + 0.63 H2(g) → Ru(s) + 1.4 Cl2(g) + 1.3 HCl(g)", "doubt": "For its gases to leave at 250 °C, the model's crowding has to weaken their binding: Cl2's by at least 3.9 eV. On a real face they may stay, or react in another way.", "route": "One closed route along that cycle's net flows, for one unit of Ru. Others run beside it, so its net reaction needn't be the balance. By rev-vdW-DF2's free energies, about 1e-2 Pa of each by-product would stop it, and the model lets none build up. On balance this route takes up no AlCl3 and H2.", "net": {"reaction": "RuCl4(g) → Ru(s) + 2 Cl2(g)", "electronic energy, and free energy at 200, 300 and 400 °C with each gas at 1 bar, in eV": {"rev-vdW-DF2": [1.52, 1.0, 0.9, 0.8], "r²SCAN+rVV10": [1.99, 1.47, 1.37, 1.27], "optB88-vdW": [1.71, 1.19, 1.09, 1.0], "RPBE": [1.89, 1.38, 1.28, 1.18]}, "agreement": "The functionals agree on the sign at 300 °C, where they differ by up to 0.47 eV, or 41% of its mean size.", "by_other_methods": {"about": "Enthalpy at 298 K, partly from measurement. The gases and the solid's free atoms are in each method, in Gaussians, with rev-vdW-DF2's vibrations. The atoms condense by their elements' measured enthalpies of sublimation (CRC Handbook, 2000), and a compound forms from its elements in rev-vdW-DF2. It has no spin–orbit coupling, whose lowering of a heavy atom would put deposition further downhill. No rate or simulation uses it. Against the tabulated enthalpies of 12 reductions of gaseous halides and oxides by H₂, the mean absolute error was 0.46 eV (20% of the mean size) in ωB97M-V, 0.55 (23%) in ωB97M(2) and 0.35 (15%) in CCSD(T). So ωB97M-V missed our pass mark (0.5 eV and 15%). On the 26 reactions by which the slabs' methods were checked, the mean absolute error was 0.72 eV (21% of the mean size) in ωB97M-V, 0.85 (25%) in ωB97M(2) and 0.32 (9.4%) in CCSD(T). On the 3 that burn ligands, the mean absolute error was 1.68 eV (2.7% of the mean size) in ωB97M-V, 1.68 (2.7%) in ωB97M(2) and 0.32 (2.1%) in CCSD(T) (on the 1 that gave a value). No scored case had Rh or Ir.", "enthalpy_at_25_°C_eV": {"CCSD(T)": 0.99, "ωB97M-V": 0.87, "ωB97M(2)": 1.38}}}, "doses": [{"dose": "RuCl4", "sum": "RuCl4(g) + 4 Cl* → RuCl4* + 2 Cl2(g)", "steps": [{"step": "RuCl4(g) → RuCl4*", "rev-vdW-DF2": [-6.84, 0.0, 3.7, 3.7, 3.6], "r²SCAN+rVV10": [-7.04, 0.0, 3.3, 3.7, 3.6], "optB88-vdW": [-6.94, 0.0, 3.7, 3.7, 3.6], "RPBE": [-5.5, 0.0, 3.7, 3.7, 3.6]}, {"step": "2 Cl* → Cl2(g)", "times": "2", "note": "No minimum was found for Cl2*, whose pieces stand for it.", "rev-vdW-DF2": [5.58, 5.58, -44.2, -34.0, -26.8], "r²SCAN+rVV10": [5.79, 5.79, -46.3, -35.7, -28.3], "optB88-vdW": [5.75, 5.75, -46.0, -35.4, -28.1], "RPBE": [5.23, 5.23, -40.5, -30.9, -24.2], "log10_prefactor": 15.1}]}, {"dose": "H2", "sum": "RuCl4* → Ru(s) + 4 Cl*", "steps": [{"step": "RuCl4* → RuCl3* + Cl*", "rev-vdW-DF2": [-0.22, 0.53, 7.6, 8.6, 9.2], "r²SCAN+rVV10": [0.02, 0.57, 7.1, 8.2, 8.9], "optB88-vdW": [-0.29, 0.47, 8.2, 9.1, 9.7], "RPBE": [-0.48, 0.47, 8.2, 9.0, 9.7], "bonds_at_the_saddle": "Ru–Cl 3.03 Å", "log10_prefactor": 13.2}, {"step": "RuCl3* → RuCl2* + Cl*", "rev-vdW-DF2": [-0.58, 0.01, 12.2, 12.2, 12.3], "r²SCAN+rVV10": [-0.52, 0.05, 11.8, 11.9, 12.0], "optB88-vdW": [-0.6, 0.01, 12.3, 12.3, 12.3], "RPBE": [-0.74, 0.0, 12.5, 12.5, 12.5], "bonds_at_the_saddle": "Ru–Cl 3.19 Å", "log10_prefactor": 12.4}, {"step": "RuCl2* → RuCl* + Cl*", "rev-vdW-DF2": [-0.54, 0.31, 9.3, 9.9, 10.3], "r²SCAN+rVV10": [-0.35, 0.48, 7.6, 8.5, 9.1], "optB88-vdW": [-0.6, 0.27, 9.8, 10.3, 10.7], "RPBE": [-0.8, 0.27, 9.8, 10.3, 10.6], "bonds_at_the_saddle": "Ru–Cl 3.13 Å", "log10_prefactor": 12.7}, {"step": "RuCl* → Ru* + Cl*", "rev-vdW-DF2": [0.06, 0.56, 6.5, 7.5, 8.3], "r²SCAN+rVV10": [0.13, 0.62, 5.9, 7.0, 7.8], "optB88-vdW": [0.0, 0.53, 6.9, 7.8, 8.5], "RPBE": [0.06, 0.64, 5.6, 6.8, 7.6], "bonds_at_the_saddle": "Ru–Cl 3.09 Å", "log10_prefactor": 12.5}, {"step": "Ru* → Ru(s)", "reaction_energy_eV": {"rev-vdW-DF2": -1.54, "r²SCAN+rVV10": -1.83, "optB88-vdW": -1.37, "RPBE": -1.11}}]}]}, "competing_reactions": {"fastest_steps_of_each_reactant_and_ligand": {"RuCl4*": [{"step": "RuCl4* + AlCl2* → AlCl3* + RuCl3*", "note": "Its top is the highest of several saddles.", "rev-vdW-DF2": [-0.73, 0.28, 9.1, 9.6, 9.9], "r²SCAN+rVV10": [-0.63, 0.4, 7.7, 8.5, 9.0], "optB88-vdW": [-0.75, 0.22, 9.6, 10.0, 10.3], "RPBE": [-0.82, 0.51, 6.6, 7.6, 8.2], "bonds_at_the_saddle": "Ru–Cl 2.46 Å, Cl–Al 3.56 Å", "log10_prefactor": 12.0}, {"step": "RuCl4* + Al* → RuCl3* + AlCl*", "note": "Its top is the highest of several saddles.", "rev-vdW-DF2": [-0.12, 0.4, 8.4, 9.2, 9.7], "r²SCAN+rVV10": [0.09, 0.53, 7.1, 8.1, 8.7], "optB88-vdW": [-0.17, 0.37, 8.8, 9.4, 9.9], "RPBE": [-0.24, 0.61, 6.2, 7.3, 8.1], "bonds_at_the_saddle": "Ru–Cl 2.40 Å, Cl–Al 3.25 Å", "log10_prefactor": 12.7}, {"step": "RuCl4* → RuCl3* + Cl*", "values": "as above"}, {"step": "RuCl4* → RuCl4(g)", "rev-vdW-DF2": [6.84, 6.84, -53.9, -41.4, -32.6], "r²SCAN+rVV10": [7.04, 7.04, -56.1, -43.2, -34.1], "optB88-vdW": [6.94, 6.94, -55.0, -42.3, -33.4], "RPBE": [5.5, 5.5, -39.6, -29.6, -22.6], "log10_prefactor": 18.7}], "AlCl3*": [{"step": "AlCl3* → AlCl2* + Cl*", "note": "Its lowest proposed path had no saddle. Any further barrier is the height of a pose on that path over the lowest one.", "rev-vdW-DF2": [0.51, 0.57, 7.9, 9.0, 9.8], "r²SCAN+rVV10": [0.65, 0.69, 6.6, 8.0, 8.9], "optB88-vdW": [0.47, 0.54, 8.1, 9.2, 10.0], "RPBE": [0.34, 0.51, 8.5, 9.5, 10.2], "log10_prefactor": 14.0}, {"step": "RuCl4* + AlCl3* → AlCl4* + RuCl3*", "rev-vdW-DF2": [-0.26, 1.12, 0.6, 2.7, 4.2], "r²SCAN+rVV10": [-0.1, 1.17, 0.1, 2.3, 3.8], "optB88-vdW": [-0.29, 1.08, 1.1, 3.1, 4.5], "RPBE": [-0.3, 1.3, -1.3, 1.1, 2.8], "bonds_at_the_saddle": "Ru–Cl 3.22 Å, Cl–Al 4.36 Å", "log10_prefactor": 12.6}, {"step": "AlCl3* → AlCl3(g)", "rev-vdW-DF2": [2.54, 2.54, -9.3, -4.8, -1.6], "r²SCAN+rVV10": [2.66, 2.66, -10.5, -5.8, -2.5], "optB88-vdW": [2.57, 2.57, -9.6, -5.0, -1.9], "RPBE": [1.67, 1.67, 0.0, 2.9, 4.9], "log10_prefactor": 17.6}], "H2*": [{"step": "H2* → H2(g)", "rev-vdW-DF2": [0.05, 0.05, 11.7, 11.7, 11.6], "r²SCAN+rVV10": [0.04, 0.04, 11.8, 11.7, 11.6], "optB88-vdW": [0.06, 0.06, 11.6, 11.6, 11.5], "RPBE": [-0.01, 0.0, 12.3, 12.1, 12.0], "log10_prefactor": 12.1}, {"step": "H2* → 2 H*", "rev-vdW-DF2": [-0.34, 0.86, 1.5, 2.9, 3.9], "r²SCAN+rVV10": [-0.15, 0.84, 1.6, 3.0, 4.0], "optB88-vdW": [-0.44, 0.91, 0.9, 2.4, 3.4], "RPBE": [-0.33, 0.98, 0.2, 1.8, 3.0], "bonds_at_the_saddle": "H–H 1.11 Å", "log10_prefactor": 10.4}, {"step": "H2* + Cl* → HCl* + H*", "note": "Its top isn't a converged saddle, but is held where a learned potential's was.", "rev-vdW-DF2": [1.49, 1.49, -4.9, -2.1, -0.2], "r²SCAN+rVV10": [1.58, 1.58, -5.8, -2.9, -0.8], "optB88-vdW": [1.54, 1.54, -5.4, -2.5, -0.5], "RPBE": [1.49, 1.49, -4.9, -2.1, -0.2], "log10_prefactor": 11.0}]}, "the_precursor_alone": {"about": "One dose and purge of the precursor on the clean face at 400 °C, in rev-vdW-DF2's simulation.", "gases_given_off_less_taken_up_per_nm2": {"Cl2(g)": 12, "RuCl4(g)": -8.4, "AlCl3(g)": 0.18, "RuCl3(g)": 0.031}, "left_on_each_nm2": {"Cl*": 6.7, "AlCl3*": 0.73}, "doubt": "For its gases to leave at 400 °C, the model's crowding has to weaken their binding: Cl2's by at least 3.4 eV. On a real face they may stay, or react in another way.", "one_of_its_routes": "RuCl4(g) → Ru(s) + 2 Cl2(g)", "steps": [{"step": "RuCl4(g) → RuCl4*", "values": "as above"}, {"step": "RuCl4* → RuCl3* + Cl*", "values": "as above"}, {"step": "RuCl3* → RuCl2* + Cl*", "values": "as above"}, {"step": "RuCl2* → RuCl* + Cl*", "values": "as above"}, {"step": "RuCl* → Ru* + Cl*", "values": "as above"}, {"step": "2 Cl* → Cl2(g)", "times": "2", "values": "as above"}, {"step": "Ru* → Ru(s)", "values": "as above"}]}, "by_thermodynamics": {"about": "Each reactant's most favourable overall reaction by itself or with the film, whatever its rate, among the calculated solids and this network's gases, by rev-vdW-DF2's free energy at 300 °C.", "RuCl4": {"reaction": "4/3 RuAl(s) + RuCl4(g) → 7/3 Ru(s) + 2/3 [AlCl3]2(g)", "electronic energy, and free energy at 200, 300 and 400 °C with each gas at 1 bar, in eV": {"rev-vdW-DF2": [-5.09, -4.75, -4.68, -4.62], "r²SCAN+rVV10": [-5.11, -4.77, -4.71, -4.64], "optB88-vdW": [-5.15, -4.8, -4.74, -4.68], "RPBE": [-4.5, -4.16, -4.1, -4.03]}, "agreement": "The functionals agree on the sign at 300 °C, where they differ by up to 0.64 eV, or 14% of its mean size."}, "AlCl3": {"reaction": "AlCl3(g) → 1/2 [AlCl3]2(g)", "electronic energy, and free energy at 200, 300 and 400 °C with each gas at 1 bar, in eV": {"rev-vdW-DF2": [-0.63, -0.22, -0.14, -0.06], "r²SCAN+rVV10": [-0.72, -0.3, -0.23, -0.15], "optB88-vdW": [-0.65, -0.24, -0.16, -0.08], "RPBE": [-0.46, -0.05, 0.03, 0.11]}, "agreement": "The functionals disagree on the sign at 300 °C, where they differ by up to 0.26 eV, or 186% of its mean size."}, "H2": "none"}, "decomposition_in_the_gas": {"method": "Single points in Gaussian bases in our DFT code, on PBE0-D3(BJ) structures, for the single steps that a search with the learned potential OrbMol-v2 found likeliest. Saddles have transition-state theory's rates, and bonds that break without one a ceiling, from rejoining at every collision. The rates are for 10 Pa of the vapour in 100 Pa of N2, and are forward ones alone, so less is lost where the products rejoin. Surfaces, chains and routes of several steps aren't counted, and can be far faster. Against 5 measured rates of silanes' and aluminium alkyls' eliminations at high pressure, the rates were off by a mean factor of 18.1 in ωB97M-V, 19.8 in PBE0-D3(BJ) and 86.0 in r²SCAN-D4. As free-energy barriers, in ωB97M-V, 8 differences between them of over 0.2 eV (0.68 on average) were 29% off, and 100% had the right sign. So ωB97M-V missed our pass mark (tenfold, with differences under 50% off and 85% right in sign). No transition metal's rate was checked, nor the slowing at low pressure. These rates aren't in the simulation.", "RuCl4": {"fastest_at_400_°C": "RuCl4 → RuCl3 + Cl", "doubts": ["Some of these results are doubtful; see the notes after them."], "log10 of a ceiling on the calculated channels' forward rate per second at 200, 300 and 400 °C": {"ωB97M-V": [-10.2, -6.2, -3.5], "PBE0-D3(BJ)": [-10.6, -6.5, -3.8], "r²SCAN-D4": [-12.3, -7.9, -4.9], "ωB97M(2)": [-12.5, -8.1, -5.0], "CCSD(T)": [-9.8, -5.9, -3.2]}, "notes_on_the_results": {"doubts": ["The fastest channel, RuCl4 → RuCl3 + Cl, needs a change of spin, so its real rate may be lower by many powers of ten."]}}, "AlCl3": {"fastest_at_400_°C": "AlCl3 → AlCl2 + Cl", "log10 of a ceiling on the calculated channels' forward rate per second at 200, 300 and 400 °C": {"ωB97M-V": [-40.4, -30.4, -24.0], "PBE0-D3(BJ)": [-38.6, -28.8, -22.6], "r²SCAN-D4": [-38.8, -29.1, -22.9], "ωB97M(2)": [-39.3, -29.6, -23.4], "CCSD(T)": [-39.3, -29.6, -23.4]}, "notes_on_the_results": {"doubts": ["The splitting of Al2Cl6 isn't counted as decomposition. In ωB97M-V, 0.134% of the formula units in 10 Pa are single AlCl3 at 100 °C, and 99.8% at 400 °C. The total lacks their reactions with each other, and the oligomers' own channels."]}}, "H2": {"fastest_at_400_°C": "H2 → 2 H", "log10 of a ceiling on the calculated channels' forward rate per second at 200, 300 and 400 °C": {"ωB97M-V": [-39.8, -31.6, -25.8], "PBE0-D3(BJ)": [-38.0, -30.1, -24.5], "r²SCAN-D4": [-39.4, -31.3, -25.6], "ωB97M(2)": [-39.8, -31.6, -25.8], "CCSD(T)": [-40.2, -31.9, -26.1]}}}}, "simulated_growth": {"about": "Simulated every 25 °C. Growth is the metal's atoms a nm² in the last cycle, and counts from 0.15. It's unlimited, as in chemical vapour deposition, if it's over 30 or if a dose of the precursor by itself still deposits over a quarter as much after 200 to 1,900 s of it, on the shared steps, which lack any traps or routes that this cycle's add. That deposit may then still be changing, by tenfold or more. What one reactant deposits otherwise is named at about that share, and etching is a net loss of the metal. Such rates assume an endless supply of gas. Self-limited growth needn't be saturated, since the cycle may clear the residues that stop a reactant by itself. A window is where growth is self-limited, the metal's share of the deposit is within 9 at.% of the film's, the precursor doesn't go on depositing with its residues, and no foreign solid is named. One is named only if it's favoured at the end of every dose (in unlimited growth, of the precursor's), among the elements and the incomplete set of compounds, nearly all binary, that were calculated. The face also has to hold over one atom a nm² of each of its foreign elements, even if only in whole ligands, so a solid may be favoured within a window too. Of several, the one that gains most for each of its atoms is named, though another may be more stable. All four functionals put every checked deposition from a halide, a carbonyl or RuO4 too far uphill, by about half of its enthalpy's mean size, so a lack of growth, or etching, may be false even where they agree.", "doubt": "Any metal from the precursor by itself grows at this compound face's rates, though it would soon cover the face, so such growth may be false. RuCl3 (which is assumed to be as volatile as RuI3) leaves as fast as its vapour pressure in the model allows at 400 to 600 °C in rev-vdW-DF2; 350 to 600 °C in r²SCAN+rVV10; 425 to 650 °C in optB88-vdW. That rate is an upper bound, and the pressure can be several powers of ten off, so any etching, onset or end of growth there is unsure. Each functional takes free RuCl4 at its own lowest spin, with 0 unpaired electrons in rev-vdW-DF2, but 4 in r²SCAN+rVV10. On the face they all began from rev-vdW-DF2's spin, so one that favours another may bind it too weakly, by up to several tenths of an eV. Growth counts as self-limited at 525 to 650 °C in r²SCAN+rVV10, though it's unlimited at a lower temperature. Only thresholds tell the two apart, so it may still rise in step with the dose. ", "rev-vdW-DF2": {"outcomes": {"50 to 200 °C": "no growth of RuAl", "225 to 275 °C": "self-limited growth, off the film's composition", "300 to 650 °C": "unlimited growth, off the film's composition"}, "°C": [100, 150, 200, 250, 300, 350, 400], "Ru in a cycle": [0, 0, 0.042, 1.0, 2.5, 2.5, 6.5], "Al in a cycle": [0, 0, 0, 0, 0, 0, 0], "Ru from the precursor alone": [0, 0, 0.0052, 0.14, 0.86, 2.3, 6.3], "at_200_°C_where_the_cycles_give_no_growth": {"left_on_each_nm2": {"RuCl4*": 3.3, "AlCl4*": 2.5, "Cl*": 0.19}, "most_limiting_step": "H2* + Cl* → HCl* + H*, in the dose and purge of H2. Its barrier on the bare face is 1.49 eV. Made ten times faster both ways, it raises the growth a few cycles later from 0.042 to 0.16, the most of 8 tried that pile up no residue. Over the last 20 of 200 more cycles the mean growth is 0.16 with that haste, and 0.042 without."}}, "r²SCAN+rVV10": {"outcomes": {"50 to 275 °C": "no growth of RuAl", "300 to 375 °C": "self-limited growth, off the film's composition", "400 to 500 °C": "unlimited growth, off the film's composition", "525 to 650 °C": "self-limited growth, off the film's composition"}, "°C": [100, 150, 200, 250, 300, 350, 400], "Ru in a cycle": [0, 0, 0, 0.023, 0.21, 2.3, 2.1], "Al in a cycle": [0, 0, 0, 0, 0, 0, 0], "Ru from the precursor alone": [0, 0, 0, 0, 0.01, 0.14, 0.78], "at_275_°C_where_the_cycles_give_no_growth": {"left_on_each_nm2": {"RuCl4*": 3.0, "AlCl4*": 2.5, "Cl*": 0.16}, "most_limiting_step": "H2* + Cl* → HCl* + H*, in the dose and purge of H2. Its barrier on the bare face is 1.58 eV. Made ten times faster both ways, it raises the growth a few cycles later from 0.065 to 0.21, the most of 10 tried that pile up no residue. Over the last 20 of 200 more cycles the mean growth is 0.21 with that haste, and 0.065 without."}}, "optB88-vdW": {"outcomes": {"50 to 200 °C": "no growth of RuAl", "225 to 275 °C": "self-limited growth, off the film's composition", "300 to 650 °C": "unlimited growth, off the film's composition"}, "°C": [100, 150, 200, 250, 300, 350, 400], "Ru in a cycle": [0, 0, 0.045, 1.2, 2.1, 2.2, 5.2], "Al in a cycle": [0, 0, 0, 0, 0, 0, 0], "Ru from the precursor alone": [0, 0, 0.0058, 0.14, 1.1, 2.1, 5.0], "at_200_°C_where_the_cycles_give_no_growth": {"left_on_each_nm2": {"RuCl4*": 3.2, "AlCl4*": 2.5, "Cl*": 0.39, "H*": 0.085}, "most_limiting_step": "H2* + Cl* → HCl* + H*, in the dose and purge of H2. Its barrier on the bare face is 1.54 eV. Made ten times faster both ways, it raises the growth a few cycles later from 0.045 to 0.19, the most of 7 tried that pile up no residue. Over the last 20 of 200 more cycles the mean growth is 0.19 with that haste, and 0.045 without."}}, "RPBE": {"outcomes": {"50 to 150 °C": "no growth of RuAl", "175 °C": "self-limited growth, off the film's composition", "200 to 225 °C": "unlimited growth, off the film's composition", "250 to 375 °C": "no growth of RuAl", "400 to 650 °C": "unlimited growth, off the film's composition"}, "°C": [100, 150, 200, 250, 300, 350, 400], "Ru in a cycle": [0, 0.054, 0.38, 0.035, -0.011, -0.0074, 0.19], "Al in a cycle": [0, 0, 0, 0, -0.028, -0.0074, 0], "Ru from the precursor alone": [0, 0, 0.15, 0.036, -0.011, 0, 0.1], "at_150_°C_where_the_cycles_give_no_growth": {"left_on_each_nm2": {"Cl*": 4.1, "AlCl4*": 2.5, "RuCl4*": 1.5}, "most_limiting_step": "H2* + Cl* → HCl* + H*, in the dose and purge of H2. Its barrier on the bare face is 1.49 eV. Made ten times faster both ways, it raises the growth a few cycles later from 0.054 to 0.22, the most of 7 tried that pile up no residue. Over the last 20 of 200 more cycles the mean growth is 0.22 with that haste, and 0.054 without."}}, "rev-vdW-DF2, if every adsorbate crowds every other": {"50 to 225 °C": "no growth of RuAl", "250 to 650 °C": "unlimited growth, off the film's composition"}, "rev-vdW-DF2, if a metal atom can join or leave the film with one halogen, as at a kink": {"50 to 200 °C": "no growth of RuAl", "225 to 250 °C": "self-limited growth, off the film's composition", "275 to 650 °C": "unlimited growth, off the film's composition"}}, "one_simulated_cycle": {"about": "Cycle 100 of rev-vdW-DF2's simulation at 250 °C, on each nm². Only the largest amounts are given.", "doses": [{"dose": "RuCl4", "gases_given_off_less_taken_up": {"Cl2(g)": 1.4, "RuCl4(g)": -1.1, "[RuCl4]2(g)": -0.0075}, "left_after_its_purge": {"RuCl4*": 3.0, "AlCl4*": 2.5, "Cl*": 0.83}, "change_in_solids": {"Ru(s)": 0.12}}, {"dose": "AlCl3", "gases_given_off_less_taken_up": {"RuCl4(g)": 0.1}, "left_after_its_purge": {"RuCl4*": 2.7, "AlCl4*": 2.5, "Cl*": 1.4}, "change_in_solids": {"Ru(s)": 0.15}}, {"dose": "H2", "gases_given_off_less_taken_up": {"HCl(g)": 1.3, "H2(g)": -0.63}, "left_after_its_purge": {"Cl*": 3.1, "AlCl4*": 2.5, "RuCl4*": 2.0}, "change_in_solids": {"Ru(s)": 0.74}}]}, "simulated_window_up_to_400_°C": {"rev-vdW-DF2": "none", "r²SCAN+rVV10": "none", "optB88-vdW": "none", "RPBE": "none", "agreement": "No functional has one.", "rev-vdW-DF2, if every adsorbate crowds every other": "none", "rev-vdW-DF2, if the steps whose tops weren't found have no barrier": "none", "rev-vdW-DF2, if a metal atom can join or leave the film with one halogen, as at a kink": "none", "self-limited growth, without the window's other conditions": {"rev-vdW-DF2": "225 to 275 °C", "r²SCAN+rVV10": "300 to 375 °C", "optB88-vdW": "225 to 275 °C", "RPBE": "175 °C"}}}